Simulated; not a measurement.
{"molecule": "CoF(CO)", "what": "How carbonylfluorocobalt ionises, takes up an electron and breaks into ions, in the gas", "formula": "CCoFO", "ligands": {"CO": "carbonyl"}, "about": "Each species is calculated as one molecule in vacuum, in its lowest form found. Molecules are chosen to fill series, and some have never been made.", "series": ["The ions of MF(CO), in the gas", "The ions of Co(CO)X, in the gas", "The ions of CoF(CO)ₙ, in the gas", "Ions by the loss of F from MF(CO), in the gas", "Ions by the loss of X from Co(CO)X, in the gas", "Ions by the loss of F from CoF(CO)ₙ, in the gas", "Ions by the loss of CO from MF(CO), in the gas", "Ions by the loss of CO from Co(CO)X, in the gas", "Ions by the loss of CO from CoF(CO)ₙ, in the gas"], "method": {"program": "PySCF 2.15.1, with density fitting. Our own code converges most of its orbitals, by direct minimisation, moves the atoms, and does some of its sums in a faster order.", "structures": "Relaxed in ωB97X-D3(BJ) and def2-TZVP (def2-SVP on C and H past 12 atoms), with core potentials beyond Kr, and with diffuse s and p functions for an anion. Differences of its forces gave the harmonic vibrations. Hirshfeld's charges and spins rest on spherical, spin-restricted Hartree–Fock atoms in their ground configurations, with fractional fillings.", "search": "A neutral's shapes, conformers and spins were searched with the learned potential OrbMol-v2, and then with DFT. Each ion was relaxed in its likely spins, first in def2-SVP, from the neutral's structure, from forms that the potential proposed and, with up to 8 atoms, from stretched and bent ones. It's the lowest form that any start reached, even if its bonds changed. Other isomers weren't searched for, and may lie lower.", "energies": "Differences of single points on those structures, with all electrons and scalar relativity (X2C), in x2c-TZVPPall with diffuse s, p and d functions (on H, x2c-TZVPall with a diffuse s). Each electronic state is the lowest found in ωB97X-D3(BJ), and the other methods start from it. Open shells are unrestricted, and so is a singlet where that was found to lower it. The main method is ωB97M-V, whose VV10 term is added after convergence, and B2GP-PLYP is a double hybrid. Each species has the spin that is lowest in ωB97M-V, unless all three other functionals put another lower. PBE0, and r²SCAN more so, tend to spread a hole or an extra electron too widely, which makes such ions too stable. An anion counts only if it holds its electron, in ωB97M-V and at its own structure, since the energy of one that doesn't depends on the basis.", "CCSD(T)": "On BHandHLYP's determinant of the same state, in x2c-QZVPPall with diffuse s to f functions (on H, x2c-TZVPPall with diffuse s and p). The empty orbitals are cut to the natural ones with fillings over about 10⁻⁴, and MP2 adds the rest. The valence is correlated, with the outer core of groups 1 to 12 and the filled d shell of groups 13 and 14. It isn't extrapolated to a complete basis.", "shared_terms": "Every method's value includes the same spin–orbit shift, from two-component X2C with Boettger's screening, in a split-valence basis, with 30% exact and 70% non-collinear Slater exchange, whose spin part is scaled where a transition metal's spin would otherwise change. In tests that scaling itself lowered a state by up to 0.14 eV (2% of an ionisation energy), and which states had it isn't recorded. The shift can also miss much of a degenerate level's lowering, which matters most in small radicals of heavy metals. Adiabatic values and thresholds are for 0 K, with the same unscaled zero-point energies. Vertical ones have none. An affinity is positive where the anion lies below the neutral.", "neutrals_whose_search_was_refined_in_PBE0-D3(BJ)_in_dft": ["CoF", "CO"]}, "checks_against_measurements": ["On 24 measured vertical ionisation energies of transition metals' compounds (d⁰ and d¹⁰ halides and oxides, metallocenes and two carbonyls), ωB97M-V is off by a mean of 0.22 eV (2.3%), which passes the limit of 5% that was set beforehand, as do its trends. It had no case like this one, so this counts as unchecked.", "On 23 measured adiabatic ionisation energies of transition metals' compounds (small oxides, carbonyls, Cp compounds and three monofluorides), ωB97M-V is off by a mean of 0.22 eV (2.9%), which passes the limit of 5% that was set beforehand, as do its trends. It had no case like this one, so this counts as unchecked.", "On 36 measured adiabatic electron affinities of transition metals' compounds (mostly oxides and carbonyls, with only two halides), ωB97M-V is off by a mean of 0.20 eV (9.8%), which passes the limit of 12% that was set beforehand, as do its trends. It had no case like this one, so this counts as unchecked.", "On 14 measured vertical detachment energies (two thirds of them of metal halides' closed-shell anions), ωB97M-V is off by a mean of 0.13 eV (2.7%), but that is too few to judge. It gave no value for 1 more. Its mean signed error is -2.0%, and its largest is 0.22 eV. Its differences between related molecules are 17% off, and 5 of the 5 that are clearly not zero have the right sign. The other methods' mean errors are PBE0-D3(BJ) 11.1% on 14, r²SCAN-D4 15.0% on 14, B2GP-PLYP-D3(BJ) 5.4% on 14, CCSD(T) 1.2% on 14.", "On 16 measured thresholds of dissociative ionisation (of halomethanes, three hydrides and three carbonyls), ωB97M-V is off by a mean of 0.25 eV (2.1%), which passes the limit of 3% that was set beforehand, as do its trends. It had no case like this one, so this counts as unchecked.", "Vertical affinities and the other thresholds have no check of their own."], "check_of_the_search": "120 of these molecules, of up to 25 atoms, were drawn at random and calculated again from other starts, with twice the search. Of 63 main-group ones, 59 kept their ionisation energies and adiabatic affinity within 0.05 eV (about 0.5% of an ionisation energy), and in 1 a value changed by over 0.2 eV or only one search found the ion. Of 57 with a transition metal, 54 kept their ionisation energies and adiabatic affinity within 0.05 eV (about 0.5% of an ionisation energy), and in none a value changed by over 0.2 eV or only one search found the ion.", "check_in_a_second_code": "Psi4 1.11 repeated ωB97M-V's single points for 56 small molecules drawn at random, from its own first guess and with no search for the electronic state. Of 99 adiabatic ionisation energies and affinities, 88 agree within 0.02 eV (about 0.2% of an ionisation energy, or 1% of an affinity), and 9 differ by over 0.1 eV. In 8 of those Psi4's total energies are the higher, as they would be if it stopped in a higher state. The median difference is 0.3 meV. ", "doubts": ["Some of these results are doubtful; see the notes after them."], "ionisation": {"vertical_ionisation_energy": {"eV": {"ωB97M-V": 9.29, "PBE0-D3(BJ)": 9.39, "r²SCAN-D4": 9.68, "B2GP-PLYP-D3(BJ)": 9.79, "CCSD(T)": 9.39}, "agreement": "They agree on its sign, and span 0.50 eV (5% of ωB97M-V's).", "of_which_eV": {"spin–orbit": -0.02}}, "adiabatic_ionisation_energy": {"eV": {"ωB97M-V": 8.69, "PBE0-D3(BJ)": 8.86, "r²SCAN-D4": 9.33, "B2GP-PLYP-D3(BJ)": 9.23, "CCSD(T)": 8.84}, "agreement": "They agree on its sign, and span 0.64 eV (7% of ωB97M-V's).", "of_which_eV": {"zero-point": -0.01, "spin–orbit": -0.01}}, "the_ion's_relaxation_from_the_neutral's_structure_in_ωB97M-V_eV": -0.61, "the_orbital_that_is_emptied_in_ωB97M-V": {"percent_on": {"Co 3d": 88, "F 2p": 4}, "rms_radius_Å": 1.0, "without_that_electron_it_is_a": "quartet"}}, "attachment": {"vertical_electron_affinity": {"eV": {"ωB97M-V": 1.2, "PBE0-D3(BJ)": 1.21, "r²SCAN-D4": 1.5, "B2GP-PLYP-D3(BJ)": 0.43, "CCSD(T)": 1.45}, "agreement": "They agree on its sign, and span 1.07 eV (89% of ωB97M-V's).", "of_which_eV": {"spin–orbit": 0.0}}, "adiabatic_electron_affinity": {"eV": {"ωB97M-V": 1.43, "PBE0-D3(BJ)": 1.44, "r²SCAN-D4": 1.76, "B2GP-PLYP-D3(BJ)": 0.83, "CCSD(T)": 1.74}, "agreement": "They agree on its sign, and span 0.93 eV (65% of ωB97M-V's).", "of_which_eV": {"zero-point": 0.0, "spin–orbit": 0.0}}, "anion's_vertical_detachment_energy": {"eV": {"ωB97M-V": 1.69, "PBE0-D3(BJ)": 1.65, "r²SCAN-D4": 1.9, "B2GP-PLYP-D3(BJ)": 1.02, "CCSD(T)": 1.89}, "agreement": "They agree on its sign, and span 0.88 eV (52% of ωB97M-V's).", "of_which_eV": {"spin–orbit": 0.0}}, "the_ion's_relaxation_from_the_neutral's_structure_in_ωB97M-V_eV": -0.22, "the_extra_electron's_orbital_in_the_relaxed_anion_in_ωB97M-V": {"percent_on": {"Co 3d": 58, "Co 4s": 39}, "rms_radius_Å": 1.4, "without_that_electron_it_is_a": "triplet"}}, "breaking": {"a_threshold_is": "The least energy that an electron has to bring, for two parts at rest in their lowest forms. An ion can appear later than that, since no barrier or rate of breaking is calculated, and attachment happens only at the molecule's resonances, which aren't calculated either. A negative threshold means that the step gives out energy. To break a bond into neutrals or an ion pair, an electron usually has to excite the molecule first, which can take several eV more than the energy given. Only the breaks that are listed were calculated, and another, such as one within a ligand or the loss of H2 or HX, may need less.", "breaks": [{"parts": [{"species": "Co(CO)", "name": "carbonylcobalt", "spins": {"Co(CO)": "doublet", "Co(CO)⁺": "triplet", "Co(CO)⁻": "triplet"}, "in_ωB97M-V_eV": {"adiabatic ionisation energy": 6.61, "adiabatic electron affinity": 0.61}}, {"species": "F", "name": "fluorine atom", "spins": {"F": "doublet", "F⁺": "triplet", "F⁻": "singlet"}, "in_ωB97M-V_eV": {"adiabatic ionisation energy": 17.43, "adiabatic electron affinity": 3.34}}], "thresholds": [{"bond dissociation energy at 0 K": "CoF(CO) → Co(CO) + F", "eV": {"ωB97M-V": 5.53, "PBE0-D3(BJ)": 5.49, "r²SCAN-D4": 5.57, "B2GP-PLYP-D3(BJ)": 5.8, "CCSD(T)": 5.57}, "agreement": "They agree on its sign, and span 0.31 eV (6% of ωB97M-V's).", "of_which_eV": {"zero-point": -0.06, "spin–orbit": 0.0}}, {"dissociative ionisation": "e⁻ + CoF(CO) → Co(CO)⁺ + F + 2 e⁻", "eV": {"ωB97M-V": 12.14, "PBE0-D3(BJ)": 12.28, "r²SCAN-D4": 12.85, "B2GP-PLYP-D3(BJ)": 12.45, "CCSD(T)": 12.51}, "agreement": "They agree on its sign, and span 0.71 eV (6% of ωB97M-V's).", "of_which_eV": {"zero-point": -0.06, "spin–orbit": 0.0}, "dissociation_energy_of_CoF(CO)⁺_into_these_in_ωB97M-V_eV": 3.46}, {"dissociative ionisation": "e⁻ + CoF(CO) → Co(CO) + F⁺ + 2 e⁻", "eV": {"ωB97M-V": 22.96, "PBE0-D3(BJ)": 22.92, "r²SCAN-D4": 23.1, "B2GP-PLYP-D3(BJ)": 23.17, "CCSD(T)": 22.89}, "agreement": "They agree on its sign, and span 0.28 eV (1% of ωB97M-V's).", "of_which_eV": {"zero-point": -0.06, "spin–orbit": 0.0}, "dissociation_energy_of_CoF(CO)⁺_into_these_in_ωB97M-V_eV": 14.27}, {"dissociative attachment": "e⁻ + CoF(CO) → Co(CO)⁻ + F", "eV": {"ωB97M-V": 4.91, "PBE0-D3(BJ)": 4.68, "r²SCAN-D4": 4.57, "B2GP-PLYP-D3(BJ)": 4.99, "CCSD(T)": 4.6}, "agreement": "They agree on its sign, and span 0.42 eV (9% of ωB97M-V's).", "of_which_eV": {"zero-point": -0.08, "spin–orbit": 0.0}, "dissociation_energy_of_CoF(CO)⁻_into_these_in_ωB97M-V_eV": 6.34}, {"dissociative attachment": "e⁻ + CoF(CO) → Co(CO) + F⁻", "eV": {"ωB97M-V": 2.19, "PBE0-D3(BJ)": 2.27, "r²SCAN-D4": 2.29, "B2GP-PLYP-D3(BJ)": 2.45, "CCSD(T)": 2.22}, "agreement": "They agree on its sign, and span 0.26 eV (12% of ωB97M-V's).", "of_which_eV": {"zero-point": -0.06, "spin–orbit": 0.0}, "dissociation_energy_of_CoF(CO)⁻_into_these_in_ωB97M-V_eV": 3.62}, {"ion pair": "e⁻ + CoF(CO) → Co(CO)⁺ + F⁻ + e⁻", "eV": {"ωB97M-V": 8.81, "PBE0-D3(BJ)": 9.06, "r²SCAN-D4": 9.56, "B2GP-PLYP-D3(BJ)": 9.1, "CCSD(T)": 9.16}, "agreement": "They agree on its sign, and span 0.75 eV (9% of ωB97M-V's).", "of_which_eV": {"zero-point": -0.06, "spin–orbit": 0.0}}]}, {"parts": [{"species": "CoF", "name": "cobalt monofluoride", "spins": {"CoF": "triplet", "CoF⁺": "quartet", "CoF⁻": "quartet"}, "in_ωB97M-V_eV": {"adiabatic ionisation energy": 8.71, "adiabatic electron affinity": 1.41}}, {"species": "CO", "name": "carbon monoxide", "spins": {"CO": "singlet", "CO⁺": "doublet"}, "in_ωB97M-V_eV": {"adiabatic ionisation energy": 14.21}, "notes": ["No form of CO⁻ was found that holds its electron and lies less than 1 eV above CO, in ωB97X-D3(BJ) and without zero-point energy."]}], "thresholds": [{"bond dissociation energy at 0 K": "CoF(CO) → CoF + CO", "eV": {"ωB97M-V": 1.66, "PBE0-D3(BJ)": 2.04, "r²SCAN-D4": 2.48, "B2GP-PLYP-D3(BJ)": 2.54, "CCSD(T)": 2.07}, "agreement": "They agree on its sign, and span 0.88 eV (53% of ωB97M-V's).", "of_which_eV": {"zero-point": -0.09, "spin–orbit": -0.09}}, {"dissociative ionisation": "e⁻ + CoF(CO) → CoF⁺ + CO + 2 e⁻", "eV": {"ωB97M-V": 10.37, "PBE0-D3(BJ)": 10.67, "r²SCAN-D4": 11.27, "B2GP-PLYP-D3(BJ)": 11.01, "CCSD(T)": 10.63}, "agreement": "They agree on its sign, and span 0.90 eV (9% of ωB97M-V's).", "of_which_eV": {"zero-point": -0.08, "spin–orbit": -0.01}, "dissociation_energy_of_CoF(CO)⁺_into_these_in_ωB97M-V_eV": 1.68}, {"dissociative ionisation": "e⁻ + CoF(CO) → CoF + CO⁺ + 2 e⁻", "eV": {"ωB97M-V": 15.87, "PBE0-D3(BJ)": 16.02, "r²SCAN-D4": 16.31, "B2GP-PLYP-D3(BJ)": 16.56, "CCSD(T)": 16.07}, "agreement": "They agree on its sign, and span 0.69 eV (4% of ωB97M-V's).", "of_which_eV": {"zero-point": -0.09, "spin–orbit": -0.09}, "dissociation_energy_of_CoF(CO)⁺_into_these_in_ωB97M-V_eV": 7.19}, {"dissociative attachment": "e⁻ + CoF(CO) → CoF⁻ + CO", "eV": {"ωB97M-V": 0.24, "PBE0-D3(BJ)": 0.56, "r²SCAN-D4": 0.94, "B2GP-PLYP-D3(BJ)": 0.96, "CCSD(T)": 0.47}, "agreement": "They agree on its sign, and span 0.72 eV (300% of ωB97M-V's).", "of_which_eV": {"zero-point": -0.1, "spin–orbit": 0.0}, "dissociation_energy_of_CoF(CO)⁻_into_these_in_ωB97M-V_eV": 1.67}, {"ion pair": "e⁻ + CoF(CO) → CoF⁻ + CO⁺ + e⁻", "eV": {"ωB97M-V": 14.46, "PBE0-D3(BJ)": 14.54, "r²SCAN-D4": 14.78, "B2GP-PLYP-D3(BJ)": 14.98, "CCSD(T)": 14.47}, "agreement": "They agree on its sign, and span 0.52 eV (4% of ωB97M-V's).", "of_which_eV": {"zero-point": -0.09, "spin–orbit": 0.0}}]}], "notes": ["In ωB97M-V the lowest dissociative ionisation here is e⁻ + CoF(CO) → CoF⁺ + CO + 2 e⁻, at 10.37 eV. It's the lowest in the other methods too.", "In ωB97M-V the lowest dissociative attachment here is e⁻ + CoF(CO) → CoF⁻ + CO, at 0.24 eV. It's the lowest in the other methods too."]}, "structures": [{"species": "CoF(CO)", "spin": "triplet", "⟨S²⟩_in_ωB97M-V": 2.05, "spins_relaxed": ["singlet", "triplet"], "starts_relaxed": {"by the learned potential": 38, "by DFT": 11}, "in_ωB97X-D3(BJ)": {"parts": [{"part": "Co", "count": 1, "Hirshfeld_charge_e": 0.38, "Hirshfeld_spin": 2.08}, {"part": "F", "count": 1, "distances_Å": {"Co–F": 1.788}, "Hirshfeld_charge_e": -0.38, "Hirshfeld_spin": 0.02}, {"part": "CO", "count": 1, "distances_Å": {"Co–C": 1.796}, "Hirshfeld_charge_e": 0.0, "Hirshfeld_spin": -0.1}], "angles_degrees": {"C–Co–F": [180]}, "zero_point_energy_eV": 0.268, "harmonic_wavenumbers_cm⁻¹": "91 96 414 416 459 668 2185", "atoms_Å": "Co 0.000 0.000 0.000; F -1.211 -1.206 -0.525; C 1.216 1.210 0.534; O 1.983 1.975 0.873"}}, {"species": "CoF(CO)⁺", "spin": "quartet", "⟨S²⟩_in_ωB97M-V": 3.76, "spins_relaxed": ["doublet", "quartet"], "starts_relaxed": {"by the learned potential": 22, "by DFT": 6}, "in_ωB97X-D3(BJ)": {"parts": [{"part": "Co", "count": 1, "Hirshfeld_charge_e": 0.87, "Hirshfeld_spin": 2.77}, {"part": "F", "count": 1, "distances_Å": {"Co–F": 1.697}, "Hirshfeld_charge_e": -0.22, "Hirshfeld_spin": 0.2}, {"part": "CO", "count": 1, "distances_Å": {"Co–C": 2.092}, "Hirshfeld_charge_e": 0.35, "Hirshfeld_spin": 0.03}], "angles_degrees": {"C–Co–F": [180]}, "zero_point_energy_eV": 0.263, "harmonic_wavenumbers_cm⁻¹": "87 91 299 305 307 765 2384", "atoms_Å": "Co 0.000 0.000 0.000; F -0.875 -1.348 -0.544; C 1.065 1.668 0.676; O 1.628 2.555 1.036"}}, {"species": "CoF(CO)⁻", "spin": "doublet", "⟨S²⟩_in_ωB97M-V": 1.01, "spins_relaxed": ["doublet", "quartet"], "starts_relaxed": {"by the learned potential": 28, "by DFT": 8}, "in_ωB97X-D3(BJ)": {"parts": [{"part": "Co", "count": 1, "Hirshfeld_charge_e": -0.15, "Hirshfeld_spin": 1.38}, {"part": "F", "count": 1, "distances_Å": {"Co–F": 1.835}, "Hirshfeld_charge_e": -0.44, "Hirshfeld_spin": 0.02}, {"part": "CO", "count": 1, "distances_Å": {"Co–C": 1.676}, "Hirshfeld_charge_e": -0.41, "Hirshfeld_spin": -0.41}], "angles_degrees": {"C–Co–F": [180]}, "zero_point_energy_eV": 0.266, "harmonic_wavenumbers_cm⁻¹": "108 112 492 505 506 635 1937", "atoms_Å": "Co 0.000 0.000 0.000; F -1.242 -1.239 -0.538; C 1.134 1.129 0.496; O 1.929 1.923 0.846"}}], "notes_on_the_results": {"doubts": ["ωB97M-V is 0.41 eV from CCSD(T) for CoF(CO) → CoF + CO (and over 0.35 eV for 2 more thresholds), so the main value is unsure.", "CCSD(T) is unsure, since its triples move it by 0.67 eV for e⁻ + CoF(CO) → CoF⁺ + CO + 2 e⁻.", "The double hybrid lies 0.77 eV outside the other functionals' range for the vertical electron affinity (and over 0.6 eV for the anion's vertical detachment energy). Either side may be wrong, as where one determinant describes a species badly.", "In ωB97M-V, CoF(CO)⁻ is a mixture of spins (⟨S²⟩ is 1.01, against 0.75 for a pure doublet), and no energy is corrected for that.", "In ωB97M-V, Co(CO) is a mixture of spins (⟨S²⟩ is 0.99, against 0.75 for a pure doublet), and no energy is corrected for that.", "In ωB97M-V, Co(CO)⁻ is a mixture of spins (⟨S²⟩ is 2.25, against 2.00 for a pure triplet), and no energy is corrected for that.", "The methods disagree on the spin of CoF: the quintet is lower in B2GP-PLYP-D3(BJ), by up to 0.10 eV. The relaxed CoF is taken as the triplet in every method.", "In ωB97M-V, CoF is a mixture of spins (⟨S²⟩ is 2.34, against 2.00 for a pure triplet), and no energy is corrected for that.", "In ωB97M-V, CoF(CO)⁻ at the neutral's structure is a mixture of spins (⟨S²⟩ is 1.10, against 0.75 for a pure doublet), and no energy is corrected for that."]}, "run_times": ["search over shapes, conformers and spins, with the learned potential OrbMol-v2, 2 runs (3 to 4 atoms): 10 to 20 s each on 4 vCPUs (AMD EPYC).", "ωB97X-D3(BJ) relaxations of a neutral species, with its vibrations, and its single points in four functionals and with spin–orbit coupling, and its ions at that structure, its Hartree–Fock orbitals and its dipole in small fields, in PySCF, 5 runs (1 to 4 atoms): 14 to 641 s each on 4 vCPUs (AMD EPYC).", "CCSD(T) in a quadruple-zeta basis, in PySCF, 6 runs (4 atoms): 191 to 473 s each on 16 vCPUs (AMD EPYC, Intel Xeon).", "search over the ions' shapes, conformers and spins, with the learned potential OrbMol-v2, 2 runs (3 to 4 atoms): 14 to 26 s each on 4 vCPUs (AMD EPYC).", "ωB97X-D3(BJ) relaxations of a cation, with its vibrations, and its single points in four functionals and with spin–orbit coupling, in PySCF, 5 runs (1 to 4 atoms): 10 to 480 s each on 4 vCPUs (AMD EPYC, Intel Xeon).", "ωB97X-D3(BJ) relaxations of an anion, with its vibrations, and its single points in four functionals and with spin–orbit coupling, in PySCF, 4 runs (1 to 4 atoms): 13 to 567 s each on 4 vCPUs (AMD EPYC).", "CCSD(T) in a quadruple-zeta basis, in PySCF, 9 runs (2 to 3 atoms): 43 to 193 s each on 8 vCPUs (AMD EPYC, Intel Xeon).", "CCSD(T) in a quadruple-zeta basis, in PySCF, 5 runs (1 to 2 atoms): 7 to 11 s each on 4 vCPUs (AMD EPYC).", "ωB97X-D3(BJ) relaxations of an anion, in PySCF (2 atoms): 14 s on 4 vCPUs (AMD EPYC)."]}